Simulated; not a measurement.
{"formula": "La6Mg22Al", "space_group": "Fm-3m", "property": "shifts of the vibrations at Γ with pressure", "method": {"name": "harmonic modes at Γ, from force constants by perturbation theory in r²SCAN, in cells with 2% less and more volume, with the shape and atoms relaxed", "program": "The DFT code, with our own scripts for the modes and their slopes", "known_error": "In our only test on a metal, Sb, the slope was nearly twice the measured one, while in 14 insulators without moments, half of 62 measured slopes, all under 10 cm⁻¹ per GPa, were met within 0.4."}, "notes": ["A Grüneisen parameter is −d ln ν/d ln V, and a slope is that times the frequency over the bulk modulus, both at zero pressure and 0 K.", "Under 50 cm⁻¹ neither a Grüneisen parameter nor a slope counts as a value, since a small error in the forces can change them much.", "In our tests, two codes' Grüneisen parameters differed by up to 0.15 for lines above 170 cm⁻¹, and mostly by up to 0.4 for those from 90 to 150, and none under 90 was compared. For a line near 90 cm⁻¹ that pressure softens fast, they were −5.9 and −4.4.", "In our tests on 20 non-magnetic metals in r²SCAN, 1.5 times the k-points along each axis changed the highest line's Grüneisen parameter by 3% or less in 18, and by 10 and 14% in the other two.", "The k-points can move a metal's low modes far: in our tests a denser mesh raised one by half in one metal, and made a large imaginary one real in another."], "caution": "Some of these results are doubtful; see the notes after them.", "values": {"highest_mode_slope_cm-1_per_GPa": 10.3, "highest_mode_gruneisen_parameter": 1.32, "least_gruneisen_parameter_of_modes_from_50_cm-1": 0.3, "modes": [{"frequency_cm-1": 33, "symmetry": "Eg", "allowed_in": "Raman", "gruneisen_parameter": null, "slope_cm-1_per_GPa": null, "kinetic_energy_and_motion": "La 94%"}, {"frequency_cm-1": 54, "symmetry": "T1u", "allowed_in": "infrared", "gruneisen_parameter": 1.0, "slope_cm-1_per_GPa": 1.4, "kinetic_energy_and_motion": "La 81%"}, {"frequency_cm-1": 60, "symmetry": "A1g", "allowed_in": "Raman", "gruneisen_parameter": 0.3, "slope_cm-1_per_GPa": 0.5, "kinetic_energy_and_motion": "La 99%"}, {"frequency_cm-1": 78, "symmetry": "T2g", "allowed_in": "Raman", "gruneisen_parameter": 1.3, "slope_cm-1_per_GPa": 2.5, "kinetic_energy_and_motion": "La 93%"}, {"frequency_cm-1": 81, "symmetry": "T2u", "allowed_in": "neither Raman nor infrared", "gruneisen_parameter": 1.2, "slope_cm-1_per_GPa": 2.5, "kinetic_energy_and_motion": "La 98%"}, {"frequency_cm-1": 83, "symmetry": "T1g", "allowed_in": "neither Raman nor infrared", "gruneisen_parameter": 1.1, "slope_cm-1_per_GPa": 2.5, "kinetic_energy_and_motion": "La 98%"}, {"frequency_cm-1": 102, "symmetry": "T1u", "allowed_in": "infrared", "gruneisen_parameter": 1.4, "slope_cm-1_per_GPa": 3.6, "kinetic_energy_and_motion": "Mg 36%, La 35%, Al 30%"}, {"frequency_cm-1": 119, "symmetry": "T2u", "allowed_in": "neither Raman nor infrared", "gruneisen_parameter": 1.0, "slope_cm-1_per_GPa": 3.0, "kinetic_energy_and_motion": "Mg 100%"}, {"frequency_cm-1": 135, "symmetry": "T1u", "allowed_in": "infrared", "gruneisen_parameter": 1.3, "slope_cm-1_per_GPa": 4.6, "kinetic_energy_and_motion": "Mg 69%, La 21%"}, {"frequency_cm-1": 138, "symmetry": "T2u", "allowed_in": "neither Raman nor infrared", "gruneisen_parameter": 1.0, "slope_cm-1_per_GPa": 3.4, "kinetic_energy_and_motion": "Mg 100%"}, {"frequency_cm-1": 138, "symmetry": "Eu", "allowed_in": "neither Raman nor infrared", "gruneisen_parameter": 1.0, "slope_cm-1_per_GPa": 3.5, "kinetic_energy_and_motion": "Mg 100%"}, {"frequency_cm-1": 154, "symmetry": "T2g", "allowed_in": "Raman", "gruneisen_parameter": 1.4, "slope_cm-1_per_GPa": 5.4, "kinetic_energy_and_motion": "Mg 94%"}, {"frequency_cm-1": 156, "symmetry": "T1u", "allowed_in": "infrared", "gruneisen_parameter": 1.0, "slope_cm-1_per_GPa": 4.0, "kinetic_energy_and_motion": "Mg 94%"}, {"frequency_cm-1": 164, "symmetry": "T1g", "allowed_in": "neither Raman nor infrared", "gruneisen_parameter": 1.0, "slope_cm-1_per_GPa": 4.2, "kinetic_energy_and_motion": "Mg 99%"}, {"frequency_cm-1": 164, "symmetry": "T2g", "allowed_in": "Raman", "gruneisen_parameter": 1.4, "slope_cm-1_per_GPa": 6.1, "kinetic_energy_and_motion": "Mg 99%"}, {"frequency_cm-1": 164, "symmetry": "T1u", "allowed_in": "infrared", "gruneisen_parameter": 1.2, "slope_cm-1_per_GPa": 5.3, "kinetic_energy_and_motion": "Mg 97%"}, {"frequency_cm-1": 172, "symmetry": "Eu", "allowed_in": "neither Raman nor infrared", "gruneisen_parameter": 0.89, "slope_cm-1_per_GPa": 4.0, "kinetic_energy_and_motion": "Mg 100%"}, {"frequency_cm-1": 176, "symmetry": "Eg", "allowed_in": "Raman", "gruneisen_parameter": 1.23, "slope_cm-1_per_GPa": 5.6, "kinetic_energy_and_motion": "Mg 94%"}, {"frequency_cm-1": 180, "symmetry": "A2u", "allowed_in": "neither Raman nor infrared", "gruneisen_parameter": 1.58, "slope_cm-1_per_GPa": 7.4, "kinetic_energy_and_motion": "Mg 100%"}, {"frequency_cm-1": 184, "symmetry": "T2g", "allowed_in": "Raman", "gruneisen_parameter": 1.34, "slope_cm-1_per_GPa": 6.4, "kinetic_energy_and_motion": "Mg 100%"}, {"frequency_cm-1": 191, "symmetry": "T1u", "allowed_in": "infrared", "gruneisen_parameter": 1.35, "slope_cm-1_per_GPa": 6.7, "kinetic_energy_and_motion": "Mg 98%"}, {"frequency_cm-1": 192, "symmetry": "A1g", "allowed_in": "Raman", "gruneisen_parameter": 1.76, "slope_cm-1_per_GPa": 8.7, "kinetic_energy_and_motion": "Mg 100%"}, {"frequency_cm-1": 204, "symmetry": "T1u", "allowed_in": "infrared", "gruneisen_parameter": 1.53, "slope_cm-1_per_GPa": 8.1, "kinetic_energy_and_motion": "Mg 89%"}, {"frequency_cm-1": 206, "symmetry": "T1g", "allowed_in": "neither Raman nor infrared", "gruneisen_parameter": 1.26, "slope_cm-1_per_GPa": 6.7, "kinetic_energy_and_motion": "Mg 99%"}, {"frequency_cm-1": 213, "symmetry": "T2u", "allowed_in": "neither Raman nor infrared", "gruneisen_parameter": 1.43, "slope_cm-1_per_GPa": 7.9, "kinetic_energy_and_motion": "Mg 99%"}, {"frequency_cm-1": 214, "symmetry": "A1g", "allowed_in": "Raman", "gruneisen_parameter": 1.67, "slope_cm-1_per_GPa": 9.2, "kinetic_energy_and_motion": "Mg 100%"}, {"frequency_cm-1": 216, "symmetry": "A2u", "allowed_in": "neither Raman nor infrared", "gruneisen_parameter": 1.61, "slope_cm-1_per_GPa": 9.0, "kinetic_energy_and_motion": "Mg 100%"}, {"frequency_cm-1": 226, "symmetry": "Eg", "allowed_in": "Raman", "gruneisen_parameter": 1.27, "slope_cm-1_per_GPa": 7.4, "kinetic_energy_and_motion": "Mg 100%"}, {"frequency_cm-1": 226, "symmetry": "T1u", "allowed_in": "infrared", "gruneisen_parameter": 1.85, "slope_cm-1_per_GPa": 10.8, "kinetic_energy_and_motion": "Mg 67%, Al 33%"}, {"frequency_cm-1": 232, "symmetry": "T2g", "allowed_in": "Raman", "gruneisen_parameter": 1.43, "slope_cm-1_per_GPa": 8.6, "kinetic_energy_and_motion": "Mg 100%"}, {"frequency_cm-1": 244, "symmetry": "T2u", "allowed_in": "neither Raman nor infrared", "gruneisen_parameter": 1.35, "slope_cm-1_per_GPa": 8.5, "kinetic_energy_and_motion": "Mg 99%"}, {"frequency_cm-1": 253, "symmetry": "A2u", "allowed_in": "neither Raman nor infrared", "gruneisen_parameter": 1.22, "slope_cm-1_per_GPa": 8.0, "kinetic_energy_and_motion": "Mg 100%"}, {"frequency_cm-1": 295, "symmetry": "T1u", "allowed_in": "infrared", "gruneisen_parameter": 1.34, "slope_cm-1_per_GPa": 10.3, "kinetic_energy_and_motion": "Mg 100%"}, {"frequency_cm-1": 303, "symmetry": "Eu", "allowed_in": "neither Raman nor infrared", "gruneisen_parameter": 1.32, "slope_cm-1_per_GPa": 10.3, "kinetic_energy_and_motion": "Mg 100%"}], "bulk_modulus_GPa": 39}, "structure": {"cell": {"a": 14.513}, "sites": [["La", "24e", 0.3001, 0, 0], ["Mg", "24d", 0, 0.25, 0.25], ["Mg", "32f", 0.1193, 0.1193, 0.1193], ["Mg", "32f", 0.3275, 0.3275, 0.3275], ["Al", "4a", 0, 0, 0]], "relaxed_in": "r²SCAN", "starting_structure": "a calculated one from the Materials Project"}, "ground_state": {"method": "r²SCAN", "program": "dft", "energy_above_hull_meV_per_atom": 49, "magnetic_order": "none"}, "notes_on_the_results": {"notes": ["If it's really a metal, free electrons largely hide the infrared lines.", "A separate calculation of its harmonic spectrum, by frozen waves, found no imaginary mode at its own wavevectors."]}, "run_times": {"this_property": ["r²SCAN relaxation in a fixed cell, 3 runs (29 atoms, 5×5×5 k-mesh, 3 steps): 21 to 33 s each on 16 vCPUs (AMD EPYC), summing to 81 s.", "r²SCAN DFPT Γ-point phonons with their ground state, 3 runs (29 atoms, 5×5×5 k-mesh): 63 to 84 min each on 16 vCPUs (AMD EPYC), summing to 3.5 h.", "Together these used 57 vCPU-hours."]}}